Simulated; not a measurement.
{"formula": "CrO3", "space_group": "C2/c", "property": "lattice thermal conductivity", "of": {"temperature_K": 300}, "method": {"name": "the phonons' Boltzmann equation by relaxation times, with three-phonon and isotope scattering, and wave-like tunnelling between branches, on forces from r²SCAN+rVV10", "program": "The DFT code and phono3py 4.13, with our own scripts for the force constants", "known_error": "In our tests near 300 K, some in PBEsol, crystals that were too anharmonic for this method or had imaginary modes came out at 0.3 to 4 times the measured value."}, "notes": ["An element's sites are numbered in the order in which the structure lists them.", "Wavevectors q are in the reciprocal axes of the conventional cell.", "The remaining notes are on the crystal's structure and ground state.", "In a chromate or an alkali metal's vanadate, the gap in r²SCAN+rVV10 can be too wide, as four were by 15 to 23% in our tests."], "caution": "Some of these results are doubtful; see the notes after them.", "values": {"conductivity_W_per_m_K": null}, "structure": {"cell": {"a": 9.706, "b": 8.708, "c": 5.738, "beta": 110.39}, "sites": [["Cr", "8f", 0.2136, 0.0931, 0.2355], ["O", "8f", 0.1159, 0.3985, 0.6631], ["O", "8f", 0.1492, 0.0043, 0.4509], ["O", "8f", 0.1515, 0.2612, 0.1923]], "relaxed_in": "r²SCAN+rVV10", "starting_structure": "a calculated one from the Alexandria database"}, "ground_state": {"method": "r²SCAN+rVV10", "program": "dft", "energy_above_hull_meV_per_atom": 55, "magnetic_order": "none"}, "notes_on_the_results": {"notes": ["The conductivity isn't settled, since the fitted force constants give imaginary phonons, among them one of 11i cm⁻¹ at the zone-boundary point q = (1, 0, 0) (in the Brillouin zone of C2/c), moving the atoms mostly along b, with 53% of its kinetic energy on O (27% on O3 and 21% on O2) and 47% on Cr, so the crystal may be unstable at 0 K in this method, though the error from the fit or the k-points can be as large in a soft mode.", "With the imaginary modes simply left out, phono3py gives 1.5 W/(m K) at 300 K, as a mean over directions, with principal values from 0.56 to 3.0. That is by relaxation times and tunnelling, and without four-phonon scattering. It may be far off, and counts as no value. In our test in DFT, five real crystals with modes of up to 110i cm⁻¹ came out at 0.3 to 1.9 times their measured conductivities.", "Its harmonic spectrum, by frozen waves, leaves it unsettled whether any mode is imaginary. The lowest came out at 12i cm⁻¹ at the zone-boundary point q = (1, 0, 0).", "The remaining notes are on the crystal's structure and ground state.", "Another structure of this formula, one from the Materials Project in space group Ama2, lies 12 meV per atom below the crystal."]}, "run_times": {"this_property": ["Drawing of randomly displaced supercells: 2 s on 4 vCPUs (AMD EPYC).", "r²SCAN+rVV10 single point, 90 runs: from 5 s (64 atoms, 4 k-points) to 33 s (80 atoms, 2×2×2 k-mesh) on 16 vCPUs, summing to 22 min.", "r²SCAN DFPT permittivity and Born charges with their ground state (16 atoms, 60 k-points, further k-points of its own for the field's response): 16 s on 16 vCPUs (Intel Xeon).", "phono3py, harmonic phonons, after a fit of force constants to given forces (16 atoms, 450 q-points): 2.4 min on 16 vCPUs (Intel Xeon).", "phono3py, phonon Boltzmann transport by relaxation times with three-phonon scattering, after a fit of force constants to given forces (16 atoms, 450 q-points): 4.2 min on 16 vCPUs (AMD EPYC).", "Together these used 7.8 vCPU-hours."]}}